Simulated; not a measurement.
{"formula": "Yb4Mg4Fe3H22", "space_group": "P-43m", "property": "electric field gradients and quadrupole couplings", "method": {"name": "r²SCAN", "program": "dft", "known_error": "In our tests on 74 crystals, 83 quadrupole couplings of various elements lay typically 10% from the measured ones, and within 25% four times in five, though small ones can be far off."}, "notes": ["The gradients are for atoms at rest. Vzz is the tensor's principal value of largest size. A coupling is the size of eQVzz/h, for the isotope's tabulated quadrupole moment Q (Stone, IAEA, INDC(NDS)-0833, 2021). A site's number counts its element's sites in the structure's order.", "Spin–orbit coupling is left out, which can move the gradients at and beside Yb. In our tests it moved some heavy elements' by next to nothing, and Bi's in Bi₂Se₃ by over half.", "Our tests had no ²H.", "The remaining notes are on the crystal's structure and ground state.", "r²SCAN binds trivalent Yb too weakly, by about 0.6 eV for each Yb atom beyond its usual error, and divalent YbCl₂ by 0.4, in our tests against measurement."], "caution": "Some of these results are doubtful; see the notes after them.", "values": {"sites": {"Yb": {"Vzz_1e21_V_per_m2": null}, "Mg": {"Vzz_1e21_V_per_m2": -0.79, "asymmetry": 0.0, "Vzz_axis": "along ⟨111⟩ (towards a neighbouring H)", "isotope": "25Mg", "quadrupole_coupling_size_MHz": 3.8, "highest_NQR_line_MHz": 1.14}, "Fe": {"Vzz_1e21_V_per_m2": 0.74, "asymmetry": 0.0}, "H1": {"Vzz_1e21_V_per_m2": 0.2, "asymmetry": 0.0, "isotope": "2H", "quadrupole_coupling_size_MHz": 0.014, "highest_NQR_line_MHz": 0.011}, "H2": {"Vzz_1e21_V_per_m2": 0.85, "asymmetry": 0.83, "isotope": "2H", "quadrupole_coupling_size_MHz": 0.058, "highest_NQR_line_MHz": 0.056}, "H3": {"Vzz_1e21_V_per_m2": 0.83, "asymmetry": 0.3, "isotope": "2H", "quadrupole_coupling_size_MHz": 0.057, "highest_NQR_line_MHz": 0.047}}}, "structure": {"cell": {"a": 6.573}, "sites": [["Yb", "4e", 0.2078, 0.2078, 0.2078], ["Mg", "4e", 0.712, 0.712, 0.712], ["Fe", "3c", 0, 0.5, 0.5], ["H", "4e", 0.8745, 0.8745, 0.8745], ["H", "6g", 0.2382, 0.5, 0.5], ["H", "12h", 0.2597, 0.5, 0]], "relaxed_in": "r²SCAN", "starting_structure": "a calculated one from the Materials Project"}, "ground_state": {"method": "r²SCAN", "program": "dft", "energy_above_hull_meV_per_atom": 0, "magnetic_order": "none"}, "notes_on_the_results": {"notes": ["In 10²¹ V/m², Vzz comes out as +1.46 (asymmetry 0.00) at Yb. That isn't given as a value, since the f shell may be partly filled, and this calculation can't be relied on for which of its orbitals are filled.", "Among the atoms of Mg, Vzz lies along 4 different directions.", "At Fe, H1, H2 and H3, a coarser mesh of k-points may change the gradient by up to a quarter, or by 0.04 × 10²¹ V/m² where it is small.", "Where the asymmetry is near 1, Vzz's sign and axis say little.", "The remaining notes are on the crystal's structure and ground state.", "r²SCAN puts ytterbium's filled 4f states too high, which often closes a gap. In that functional the crystal's electrons nearly fill whole bands, so the real one may well be a semiconductor.", "Spin–orbit coupling takes the ground state's density of states at the Fermi level from 0.16 to 2.80 per eV per atom. So large a change may come from a sharp peak, and is then unreliable."]}, "run_times": {"this_property": ["r²SCAN single point with electric field gradients (33 atoms, 500 k-points): 16 s on 16 vCPUs (AMD EPYC).", "r²SCAN single point with electric field gradients (33 atoms, 256 k-points): 32 s on 4 vCPUs (AMD EPYC).", "Together these used 6.4 vCPU-minutes."]}}